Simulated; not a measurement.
{"formula": "Ba5V3O12F", "space_group": "P6_3/m", "property": "point defect", "of": {"defect": "F on O's site", "site": ["O", "12i", 0.0918, 0.3466, 0.5765]}, "method": {"name": "HSE06 supercell at one k-point, with the atoms held where r²SCAN left them after a search in PBEsol, and corrected for its size", "program": "VASP 6.6.1, with our DFT code for the band gap and the permittivities, and pydefect 0.10.1 for the correction"}, "notes": ["Each charge's spin was chosen at a k-point that splits degenerate levels, and in PBEsol unless another came close there, so a higher one may be the true one. Only the nearest neighbours are listed, so longer bonds may be left out.", "In such a compound of V, HSE06's gap may be too wide as well as too narrow, and the levels' depths err with it.", "The remaining notes are on the crystal's structure and ground state.", "In our tests on thirteen oxides of pentavalent V, the gap in r²SCAN was from 13% narrower than the measured one to 30% wider, and more often wider."], "caution": "Some of these results are doubtful; see the notes after them.", "structure": {"cell": {"a": 10.448, "c": 7.871}, "sites": [["Ba", "4f", "1/3", "2/3", 0.0006], ["Ba", "6h", 0.0151, 0.2552, 0.25], ["V", "6h", 0.4015, 0.3677, 0.25], ["O", "6h", 0.1549, 0.6739, 0.25], ["O", "6h", 0.5339, 0.1249, 0.25], ["O", "12i", 0.0918, 0.3466, 0.5765], ["F", "2a", 0, 0, 0.25]], "relaxed_in": "r²SCAN", "starting_structure": "a calculated one from the Materials Cloud three-dimensional crystals database, as copied in the data set Massive Atomic Diversity"}, "values": {"host_band_gap_eV": 5.68, "stable_charges": null, "transition_levels": [{"charges": "+1/0", "above_valence_band_eV": 3.48, "below_conduction_band_eV": 2.2}, {"charges": "0/-1", "above_valence_band_eV": null, "below_conduction_band_eV": null}]}, "ground_state": {"method": "r²SCAN", "program": "our DFT code", "energy_above_hull_meV_per_atom": 0, "magnetic_order": "none"}, "notes_on_the_results": {"notes": ["Charges from +1 to −1 were calculated, in a supercell of 84 atoms whose images lie 10.4 Å apart. There, at one mean-value k-point, away from Γ, VASP relaxed 14 defect structures with PBEsol, and then, with r²SCAN, the best at each charge that the defect held. A relaxation stops, often at its first step in the second functional, once it is predicted to gain under 4 meV more in the first or 8 meV in the second, and that gain is counted. One that runs out of steps may have up to 50 meV left. The size correction (after Kumagai and Oba) uses a static permittivity of 10.0 to 10.6 by axis. Of three sites it is on the one that is lowest at a charge of +1, by 0.03 and 0.09 eV in PBEsol. Its other charges were started only there, and on another site its levels may differ.", "VASP then ran HSE06 on three of the defect's structures and on the perfect cell, with the atoms held. Those are the states that were stable in r²SCAN or might become so, and the hybrid hasn't tested any other charge. The valence-band top is the perfect cell's highest level, moved by r²SCAN's step from its k-point to the true top, and the gap of 5.7 eV is HSE06's by our DFT code.", "The study in r²SCAN has these doubts. At a charge of −1, but for the move of the conduction-band bottom to HSE06's, electrons are bound hardly more deeply than in the perfect crystal, if at all, and may lie on the host. So that charge isn't counted. Whether a charge more negative than 0 is stable isn't known, since that turns on an energy that this method can't give. The hybrid ran only on its structures, so a level beside a charge of −1 isn't settled here either.", "As the Fermi level rises through the gap, the defect's charge seems to go from +1 to 0, then −1. (+1/0) lies 3.48 eV above the valence-band top and 2.20 eV below the conduction-band bottom. (0/−1) isn't settled, and came out 5.08 eV above the valence-band top and 0.60 eV below the conduction-band bottom.", "Counting from the valence-band top, the study from r²SCAN's energies, in the same gap, has (+1/0) at 3.84 eV; (0/−1) at 5.16 eV. Not all of that study's levels are settled.", "At a charge of +1, it has 1 V at 1.83 Å, where O had 1 V at 1.71 Å. At a charge of 0, with one unpaired electron and 87% of the atoms' spin on one V, it has 1 V at 1.93 Å and 1 Ba at 2.70 Å, where O had 1 V at 1.71 Å and 1 Ba at 2.72 Å. At a charge of −1, with two unpaired electrons and 91% of the atoms' spin on one V, it has 1 V at 2.29 Å and 3 Ba at 2.62 to 2.90 Å, where O had 1 V at 1.71 Å and 3 Ba at 2.72 to 3.08 Å.", "At a charge of +1, HSE06 leaves a force of 0.7 eV/Å, net of any in the perfect cell, on an atom, so that state might gain up to some tenths of an eV by relaxing.", "In r²SCAN another spin lay about as low at a charge of −1. The hybrid wasn't run with that spin, so such a charge may be more stable than it seems here."], "on_the_method": {"known_error": "This sort of defect wasn't checked systematically, but donors' levels deeper than 0.1 eV were 0.3 eV from measured ones on average, and anion vacancies' 0.5 eV."}}, "run_times": {"this_property": ["Our DFT code, r²SCAN single point (42 atoms, 3×3×3 k-mesh): 34 s on 4 vCPUs (Intel Xeon).", "Our DFT code, HSE06 single point with band energies (42 atoms, 12 k-points, bands at 2 k-points): 5.6 min on 16 vCPUs (Intel Xeon).", "Our DFT code, r²SCAN single point with band energies (42 atoms, 36 k-points, bands at 4 k-points): 8 s on 16 vCPUs (AMD EPYC).", "Our DFT code, r²SCAN DFPT Γ-point phonons, permittivity and Born charges with their ground state (42 atoms, 3×3×3 k-mesh, further k-points of its own for the field's response): 3.0 min on 16 vCPUs (AMD EPYC).", "pydefect, finite-size charge corrections, 16 runs: 2 to 3 s each on 4 vCPUs, summing to 41 s.", "Its runs, timed or not, include those on the perfect crystal, and the semilocal search for the defect's structures."]}}